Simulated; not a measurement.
{"formula": "C16H14CuIN2S3", "space_group": "P-1", "property": "point defect", "of": {"defect": "Cu vacancy"}, "method": {"name": "r²SCAN+rVV10 supercell at one k-point, searched from several starting structures in PBEsol, corrected for its size, and set against HSE06's band edges", "program": "VASP 6.6.1, with our DFT code for the band edges and the permittivity, and pydefect 0.10.1 for the correction"}, "notes": ["Charges from +3 to −1 were calculated, in a supercell of 148 atoms whose images lie 11.8 Å apart. There, at one mean-value k-point, away from Γ, VASP relaxed eleven defect structures with PBEsol, and then, with r²SCAN+rVV10, the best at each charge that the defect held. A relaxation stops, often at its first step in the second functional, once it is predicted to gain under 4 meV more in the first or 8 meV in the second, and that gain is counted. One that runs out of steps may have up to 50 meV left. The size correction (after Kumagai and Oba) uses a static permittivity of 3.7 to 4.3 by axis.", "The remaining notes are on the crystal's structure and ground state.", "r²SCAN binds monovalent Cu in halides too weakly against divalent Cu and the metal, by 0.3 to 0.5 eV for each Cu atom in our tests against measurement. So it makes the real CuCl, CuBr and CuI unstable, and halides with less Cu too stable.", "r²SCAN+rVV10 puts Cu's and Ag's filled d levels too high, so such a compound's gap is typically 0.6 to 1.1 eV too narrow, and can close."], "caution": "Some of these results are doubtful; see the notes after them.", "values": {"stable_charges": null, "transition_levels": null, "formation_energy_with_fermi_level_at_valence_band_top_eV": null, "formation_energy_with_fermi_level_in_mid_gap_eV": null}, "structure": {"cell": {"a": 8.14, "b": 10.329, "c": 11.171, "alpha": 74.34, "beta": 73.54, "gamma": 80.7}, "sites": [["N", "2i", 0.1749, 0.2622, 0.142], ["N", "2i", 0.2238, 0.5531, 0.7588], ["H", "2i", -0.0113, 0.1347, 0.1721], ["H", "2i", 0.0637, 0.3458, 0.6554], ["H", "2i", 0.1681, 0.1654, 0.8462], ["H", "2i", 0.1716, 0.6912, 0.5993], ["H", "2i", 0.178, 0.9241, 0.2019], ["H", "2i", 0.2038, 0.1995, 0.389], ["H", "2i", 0.2233, 0.9912, 0.8933], ["H", "2i", 0.2817, 0.344, 0.6453], ["H", "2i", 0.3033, 0.847, 0.7118], ["H", "2i", 0.3045, 0.4079, 0.9031], ["H", "2i", 0.3835, 0.3682, 0.1121], ["H", "2i", 0.3866, 0.5945, 0.2076], ["H", "2i", 0.4069, 0.8285, 0.8727], ["H", "2i", 0.4726, 0.7042, 0.4749], ["Cu", "2i", 0.005, 0.421, 0.1198], ["C", "2i", 0.123, 0.138, 0.1658], ["C", "2i", 0.1928, 0.3227, 0.5972], ["C", "2i", 0.222, 0.1787, 0.5861], ["C", "2i", 0.2227, 0.1373, 0.4794], ["C", "2i", 0.23, 0.0203, 0.1815], ["C", "2i", 0.2522, 0.0676, 0.6889], ["C", "2i", 0.2575, 0.0816, 0.8172], ["C", "2i", 0.2772, 0.9466, 0.6545], ["C", "2i", 0.2736, 0.6304, 0.6397], ["C", "2i", 0.3424, 0.268, 0.1318], ["C", "2i", 0.348, 0.4727, 0.8084], ["C", "2i", 0.405, 0.0272, 0.1689], ["C", "2i", 0.4277, 0.4421, 0.3755], ["C", "2i", 0.4439, 0.6371, 0.5697], ["C", "2i", 0.46, 0.1555, 0.1432], ["C", "2i", 0.4799, 0.5285, 0.2539], ["S", "2i", 0.2073, 0.4465, 0.4464], ["S", "2i", 0.2621, 0.9664, 0.5014], ["S", "2i", 0.4653, 0.1249, 0.8197], ["I", "2i", 0.1339, 0.6532, 0.0545]], "relaxed_in": "r²SCAN+rVV10", "starting_structure": "a measured one from the Crystallography Open Database"}, "ground_state": {"method": "r²SCAN+rVV10", "program": "our DFT code", "energy_above_hull_meV_per_atom": 220, "magnetic_order": "none"}, "notes_on_the_results": {"notes": ["The band edges are HSE06's, by our DFT code, 3.0 eV apart. Aligned by the mean electrostatic potential, HSE06's valence-band top lies 0.76 eV below r²SCAN+rVV10's, and its conduction-band bottom 0.33 eV above r²SCAN+rVV10's, whose gap is 1.89 eV with the supercell's settings. These values leave out spin–orbit coupling, which narrows the ground state's gap by 0.02 eV. Unless it is said below, a deep level stays put while those edges move, so its depth changes by that edge's shift.", "The defect's levels aren't settled, since at a charge of +1 and 0 a run didn't finish or didn't settle, and at a charge of +3 the whole cell rearranged.", "The study goes on without counting those runs of the defect, so none of the numbers below is settled. That leaves no calculated state at a charge of +3, +1 and 0, though one there may be stable. It may lie far lower, so any formation energy below may be far too high, and any charge beyond those that were calculated is a guess. As the Fermi level rises through the gap, the defect's charge goes from 0 to −1. (0/−1) isn't settled: at a charge of 0, a state that holds its hole may be missing. It isn't known whether the defect can turn positive.", "At a charge of −1, its 2 nearest N (at first 1.99 Å away) move about 0.15 Å outwards.", "Formation energy, not settled: 0.26 eV with the Fermi level in mid-gap (1.50 eV or less at the valence-band top and −1.24 eV at the conduction-band bottom), with a chemical potential, counted from the element at 0 K, of −0.49 eV for Cu, in equilibrium with elemental C, solid CH₄ from the Materials Project, solid NH₄I from the Materials Project, solid (NH₄)₂S₅ from the Materials Project, solid (NH₄)₂S from OQMD and solid CuS from our own calculations. By these energies the crystal can't form from H₂, I₂ and N₂ at 1000 K and 1 bar (−0.71 eV for H, −1.06 eV for I and −1.03 eV for N), so, of the growths that its competing phases allow, the one that needs the least of those gases is taken, whether or not it is the best. Where the energy is below zero, the defect would form until it had moved the Fermi level. These energies put the crystal 220 meV per atom above its competing phases of other formulas, so it is taken as level with them, which narrows the chemical potentials' range or fixes them.", "At a charge of +3, +1 and 0 at least one starting structure didn't settle, or rearranged the whole cell, and is left out.", "These further numbers aren't settled. With a calculated band mass of 13 free-electron masses, a hydrogen-like model would bind the hole at a charge of 0 by roughly 11 eV, though it doesn't hold for so tight an orbit.", "The remaining notes are on the crystal's structure and ground state.", "Its volume ends 6% smaller than in the measured structure from which it began. The calculation leaves out thermal and zero-point expansion."], "on_the_method": {"known_error": "This sort of defect wasn't checked systematically, but donors' levels deeper than 0.1 eV were 0.4 eV from measured ones on average, and anion vacancies' 0.6 eV; formation energies were 0.5 eV off for Schottky and Frenkel pairs, nearly all in halides, and a like calculation of neutral oxygen vacancies was 0.8 eV off."}}, "run_times": {"this_property": ["Our DFT code, r²SCAN single point, 2 runs (74 atoms): 11 s (12 k-points) and 27 s (60 k-points) on 16 vCPUs (AMD EPYC).", "Our DFT code, r²SCAN single point with band energies, 3 runs (74 atoms): from 22 s (24 k-points, bands at 4 k-points) to 52 s (12 k-points, bands at 69 k-points) on 16 vCPUs, summing to 1.7 min.", "Our DFT code, HSE06 single point with band energies (74 atoms, 8 k-points, bands at 2 k-points): 7.5 min on 32 vCPUs (Intel Xeon).", "Our DFT code, r²SCAN DFPT Γ-point phonons, permittivity and Born charges with their ground state (74 atoms, 18 k-points, further k-points of its own for the field's response): 10 min on 16 vCPUs (Intel Xeon).", "pydefect, finite-size charge corrections, 10 runs: 2 to 4 s each on 4 vCPUs, summing to 33 s.", "Its runs, timed or not, include those on the perfect crystal, and any on an element, but not those behind its hull of competing phases."]}}